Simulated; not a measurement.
{"formula": "Fe3Ni7Pd2", "space_group": "C2/m", "property": "magnetic ground state among collinear orders", "method": {"name": "r²SCAN", "program": "dft", "known_error": "On metals of V to Ni other than oxides and halides in our tests, it told rightly whether a magnet has a net moment or is an antiferromagnet in 82 of 96, made strong magnets' net moments 14% too large on average, and gave moments to 13 of 22 that have no magnetic order. Its competing phases and elements may have used any of our builds. Put on one zero, their energies agreed within 0.13 meV per atom in nine of ten, but about one magnetic run in fifty ended in another state."}, "notes": ["The moments are spins alone, and a site's is that within a sphere whose radius is about 0.4 of its atom's shortest bond.", "A label such as Fe1 counts that element's sites, in the structure's order.", "Moments that are too large can reverse the polarisation's sign, as they do in iron.", "r²SCAN puts the magnetic metals Cr, Fe and Co too low in energy beside many of their compounds, so one that has been made can seem unstable, most of all where that element is among its competing phases.", "In our tests r²SCAN made most magnetic metals' net moments too large, a few by over half. A weak moment can be several times too large, and even a large one may not be real."], "caution": "Some of these results are doubtful; see the notes after them.", "structure": {"cell": {"a": 13.105, "b": 2.579, "c": 8.33, "beta": 90.27}, "sites": [["Fe", "2a", 0, 0, 0], ["Fe", "4i", 0.2259, 0, 0.2484], ["Ni", "2c", 0, 0, 0.5], ["Ni", "4i", 0.1174, 0, 0.7485], ["Ni", "4i", 0.3314, 0, 0.4941], ["Ni", "4i", 0.3323, 0, 0.0058], ["Pd", "4i", 0.4453, 0, 0.7478]], "relaxed_in": "r²SCAN", "starting_structure": "a calculated one from the Alexandria database"}, "values": {"magnetic_order": "ferromagnetic", "kind_of_order_is_decided_in_this_method": true, "net_moment_μB_per_formula_unit": 14.62, "magnetisation_T": 1.21, "site_moments_μB": {"Fe1": 3.17, "Fe2": 3.11, "Ni1": 0.87, "Ni2": 0.78, "Ni3": 0.78, "Ni4": 0.76, "Pd": 0.29}, "spin_polarisation_at_fermi_level_percent": -68, "list_of_orders": [{"order": "parallel spins", "energy_meV_per_magnetic_atom": 0}, {"order": "spins opposed in none of the Fe1–Fe1 pairs at 2.57 Å, none of the Fe1–Fe2 pairs at 3.61 Å, none at 4.35 Å and all of the Fe2–Fe2 pairs at 4.43 Å", "energy_meV_per_magnetic_atom": 37}, {"order": "spins opposed in none of the Fe1–Fe1 pairs at 2.57 Å, half of the Fe1–Fe2 pairs at 3.61 Å, half at 4.35 Å and none of the Fe2–Fe2 pairs at 4.43 Å", "energy_meV_per_magnetic_atom": 49}, {"order": "spins opposed in all of the Fe1–Fe1 pairs at 2.57 Å, none of the Fe1–Fe2 pairs at 3.61 Å, half at 4.35 Å and half of the Fe2–Fe2 pairs at 4.43 Å", "energy_meV_per_magnetic_atom": 119}]}, "ground_state": {"method": "r²SCAN", "program": "dft", "energy_above_hull_meV_per_atom": 119}, "notes_on_the_results": {"notes": ["By their coarse meshes of k-points, the list's energies can be several meV off.", "The polarisation is averaged over about 0.1 eV, and is negative since it favours the minority spin.", "This is the lowest state found from 16 collinear starts. The list's distances and energies, per Fe or Ni atom, are from rougher runs with fewer k-points, on the structure relaxed from parallel spins. With the two compared states relaxed and with the full k-points, the best other state lies 36 meV per Fe or Ni atom higher. The list leaves out further states, from +63 up."]}}